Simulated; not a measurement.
{"formula": "Tl3B3Se10", "space_group": "P-1", "property": "refractive index and optical absorption", "method": {"name": "r²SCAN by independent particles, moved to HSE06's gap, without excitons, local fields, phonons or spin–orbit coupling", "program": "dft", "known_error": "In our tests on 54 crystals with direct gaps over 1.2 eV, it missed the refractive index measured below the gap by 3% on average, while Abbe numbers were about a quarter too high, and absorption near the edge was often only half the measured."}, "notes": ["If p, d or f levels of Tl form a band edge, spin–orbit coupling mixes them, which can brighten a weak or forbidden transition, though not one that parity forbids, and can shrink the spread between polarisations.", "The onsets share the error of HSE06's gap. In our tests on 150 semiconductors to which it gave 1 to 4 eV, HSE06 missed the measured gap by 0.3 eV on average, and was up to about 1 eV too narrow in ionic ones.", "Coordinates of k are in the reciprocal axes of the conventional cell.", "The remaining notes are on the crystal's structure and ground state.", "The gap in r²SCAN is typically 20 to 30% too narrow, by our tests."], "caution": "Some of these results are doubtful; see the notes after them.", "structure": {"cell": {"a": 7.213, "b": 8.244, "c": 14.699, "alpha": 104.66, "beta": 94.97, "gamma": 93.57}, "sites": [["Tl", "2i", 0.014, 0.3728, 0.2943], ["Tl", "2i", 0.2663, 0.9411, 0.3433], ["Tl", "2i", 0.3207, 0.6807, 0.9782], ["B", "2i", 0.1051, 0.1237, 0.9164], ["B", "2i", 0.2587, 0.2216, 0.7409], ["B", "2i", 0.3602, 0.4177, 0.5893], ["Se", "2i", 0.0688, 0.2978, 0.8388], ["Se", "2i", 0.1416, 0.2499, 0.0562], ["Se", "2i", 0.1444, 0.0184, 0.1279], ["Se", "2i", 0.157, 0.2474, 0.6107], ["Se", "2i", 0.2233, 0.5612, 0.514], ["Se", "2i", 0.2964, 0.9714, 0.7238], ["Se", "2i", 0.3409, 1.0025, 0.8891], ["Se", "2i", 0.4704, 0.7426, 0.4862], ["Se", "2i", 0.4801, 0.6511, 0.2132], ["Se", "2i", 0.4785, 0.5719, 0.7157]], "relaxed_in": "r²SCAN", "starting_structure": "a measured one from the Crystallography Open Database"}, "values": {"refractive_index_at_long_wavelengths": 2.64, "electronic_permittivity": 6.99, "refractive_index_at_589_nm": 2.98, "refractive_index_at_589_nm_by_polarisation": {"at 49° from b": 2.84, "at 27° from a": 2.87, "at 42° from c": 3.22}, "birefringence_at_long_wavelengths": 0.309, "birefringence_at_589_nm": 0.382, "abbe_number": null, "onset_of_direct_absorption_at_1_per_μm_eV": 2.28, "onset_above_band_gap_eV": 0.16, "onset_of_direct_absorption_at_10_per_μm_eV": 2.54, "direct_absorption_at_589_nm_per_μm": 0, "efficiency_of_an_ideal_solar_cell_0.5_μm_thick_by_direct_absorption_percent": 15.9}, "ground_state": {"method": "r²SCAN", "program": "dft", "energy_above_hull_meV_per_atom": 2, "magnetic_order": "none"}, "notes_on_the_results": {"notes": ["Every transition is moved up by 0.50 eV, which makes the least direct gap 2.18 eV, as in HSE06. The band gap in HSE06 is 2.13 eV, and without phonons nothing is absorbed between the two.", "The transition across r²SCAN's least direct gap, at a point near k = (0.45, −0.32, 0.11), is weak: its Kane energy 2|p|²/m is 0.13 eV, as a mean over polarisations. The first transition at that point whose mean Kane energy is 1 eV or more lies 1.61 eV higher.", "Some polarisation reaches 1 per μm at 2.22 eV, and at 2.43 eV all of them do, a spread of 0.22 eV. The first polarisation lies at 43° from c and the last at 45° from c, 27° apart.", "Up to 9 eV, the mean ε₂, smoothed by 0.1 eV, has a peak of 8.9 at 4.9 eV.", "The mean index rises by 0.4397 from 656 to 486 nm, for an Abbe number of 4.5, which doesn't count, since the crystal absorbs at or near those wavelengths.", "Sunlight (AM1.5G) offers 12.0 mA/cm² above the band gap of 2.13 eV, of which a film 500 nm thick on a mirror, with no reflection at its front, absorbs 9.5 by direct transitions. With only the radiative loss of a perfect absorber with that gap, a film's efficiency would be 15.9%.", "Spin–orbit coupling, which is left out, narrows the least direct gap by 0.11 eV, and may move the onsets by as much. The absorption at 589 nm could then be much stronger.", "The remaining notes are on the crystal's structure and ground state.", "Its volume ends 5% larger than in the measured structure from which it began, which is beyond the usual error."]}, "run_times": {"this_property": ["HSE06 single point with band energies (32 atoms, 12 k-points, bands at 9 k-points): 54 s on 32 vCPUs (AMD EPYC).", "r²SCAN single point with independent-particle optics (32 atoms, 24 k-points, 12-point k-mesh for the optics, 359 bands, k·p interpolation between the k-points): 65 s on 16 vCPUs (AMD EPYC).", "r²SCAN single point with independent-particle optics (32 atoms, 24 k-points, 1 k-point for the optics, 57 empty bands): 34 s on 16 vCPUs (AMD EPYC).", "Together these used 55 vCPU-minutes."]}}